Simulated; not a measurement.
{"formula": "RbTaSBr4", "space_group": "C2", "property": "band gap under pressure", "method": {"name": "r²SCAN+rVV10, from cells of slightly less and more volume with the shape and atoms relaxed, at 0 K", "program": "dft", "known_error": "In our tests of r²SCAN on nine mostly stiff crystals without moments, the gap's dE/d ln V was on average 1.0 eV from the measured one and its dE/dP 7 meV per GPa, though a soft crystal's error per GPa can be many times that."}, "notes": ["The slopes leave out spin–orbit coupling, which can change them.", "The remaining notes are on the crystal's structure and ground state.", "The gap of a halide in r²SCAN+rVV10 is typically 25 to 35% too narrow, by our tests."], "caution": "The crystal's structure or ground state is in some doubt; see the notes after the results.", "values": {"gap_slope_with_pressure_meV_per_GPa": -156, "gap_slope_with_log_volume_eV": 2.26, "least_direct_gap_slope_with_log_volume_eV": 1.73, "hydrostatic_bulk_modulus_GPa": 14.5}, "structure": {"cell": {"a": 12.012, "b": 5.156, "c": 7.323, "beta": 109.76}, "sites": [["Rb", "2a", 0, 0, 0], ["Ta", "2b", 0, 0.4178, 0.5], ["S", "2b", 0, 0.9983, 0.5], ["Br", "4c", 0.1487, 0.5061, 0.3335], ["Br", "4c", 0.1608, 0.5075, 0.8228]], "relaxed_in": "r²SCAN+rVV10", "starting_structure": "a calculated one, made by putting other elements into a structure from the Materials Project or the Crystallography Open Database and relaxing it with the learned potential PET-OMat"}, "ground_state": {"method": "r²SCAN+rVV10", "program": "dft", "energy_above_hull_meV_per_atom": 24, "band_gap_eV": 2.23, "band_gap_with_spin_orbit_eV": 2.17, "magnetic_order": "none"}, "notes_on_the_results": {"notes": ["With 2% less and more volume (steps of 0.02 in ln V), and the shape and atoms relaxed, the pressure changes by +0.31 and −0.26 GPa, which is a bulk modulus of 14.5 GPa. Each 1% of volume changes a by 0.34%, b by 0.54% and c by 0.17%, and the angles too.", "The r²SCAN+rVV10 gap changes by −46 meV when squeezed and by +44 meV when stretched, so dE/d ln V is 2.26 eV and dE/dP is −156.4 meV per GPa.", "The least direct gap changes by −35 meV when squeezed and by +34 meV when stretched, so its dE/d ln V is 1.73 eV and its dE/dP is −119.7 meV per GPa.", "The remaining notes are on the crystal's structure and ground state.", "The crystal's strongest bonds, judged by their lengths, formed layers before its relaxation, and now form a three-dimensional network."]}, "run_times": {"this_property": ["r²SCAN+rVV10 relaxation in a fixed cell, 9 runs (7 atoms, 200 k-points): from 10 s (1 step) to 28 s (5 steps) on 16 vCPUs, summing to 2.3 min.", "r²SCAN+rVV10 single point with band energies, 3 runs (7 atoms, bands at 54 k-points): from 16 s (48 k-points) to 19 s (36 k-points) on 4 vCPUs (Intel Xeon), summing to 54 s.", "Together these used 40 vCPU-minutes."]}}